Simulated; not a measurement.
{"formula": "TaNi15Cu4", "space_group": "P4/mmm", "property": "orbital make-up of the electronic states", "method": {"name": "r²SCAN, with Löwdin's projections of the states", "program": "our DFT code", "known_error": "In our tests on 61 crystals, our DFT code and VASP agreed within 0.05 eV on a centre and 1 point on a share nine times in ten, but another choice of orbitals often changes a share by 10 to 60% of itself, and typically moves a centre by 0.1 eV, or by 0.3 for an early metal's d and 0.7 for a metal's p."}, "notes": ["Our DFT code projects the states on free atoms' orbitals, made orthogonal by Löwdin's method, and our own script averages over energy, so counts and shares are approximate.", "A shell's centre is the mean energy of the middle 80% of its filled states, over all its element's atoms, and its marks are the means around their 10% and 90% points. Its count includes its share of the bonds, so a formally empty shell has one too.", "Energies are from the Fermi level, and states are counted down to −12 eV, or −17 for Ta 5d. A shell may have gaps between its marks, so its centre is a mean and needn't be a level. Weight in a distant band can pull a mark far out, and the centre too.", "Densities of states are of both spins, and are converged to about 5%, except beside narrow peaks and in dips. Those at the Fermi level are averaged over about 0.1 eV, so beside a steep edge they take in its tail.", "The rest of the states lies in shells that aren't named, such as most elements' outer s, or in no orbital, as between the atoms. Most metals' empty p shells aren't projected on, so their neighbours' counts and shares take in part of that weight.", "These states are calculated without spin–orbit coupling, which would split Ta 5d.", "The remaining notes are on the crystal's structure and ground state.", "r²SCAN can give a metal moments that are too large, or that the real one lacks, and can choose the wrong order."], "caution": "The crystal's structure or ground state is in some doubt; see the notes after the results.", "values": {"filled_shells": {"Ta 5d": {"electrons_per_atom": 4.1, "centre_eV": -3.65, "lower_mark_eV": -5.5, "upper_mark_eV": -1.3}, "Ni 3d": {"electrons_per_atom": 8.8, "centre_eV": -2.01, "lower_mark_eV": -4.1, "upper_mark_eV": -0.6}, "Cu 3d": {"electrons_per_atom": 9.7, "centre_eV": -3.02, "lower_mark_eV": -4.4, "upper_mark_eV": -1.2}}, "states_at_the_fermi_level_per_eV_per_atom": 0.73, "mean_states_per_eV_per_atom_in_ranges_from_the_fermi_level": {"−1.5 to 0 eV": 1.99, "−0.3 to 0 eV": 0.96, "0 to 0.3 eV": 0.78, "0 to 1.5 eV": 0.52}, "shares_at_the_fermi_level_percent": {"Ni 3d": 77, "Cu 3d": 7, "Ta 5d": 3, "the rest": 14}, "states_at_the_fermi_level_per_eV_per_atom_of_its_element": {"Ta 5d": 0.39, "Ni 3d": 0.75, "Cu 3d": 0.24}}, "structure": {"cell": {"a": 3.545, "c": 17.45}, "sites": [["Ta", "1a", 0, 0, 0], ["Ni", "1c", 0.5, 0.5, 0], ["Ni", "2e", 0, 0.5, 0.5], ["Ni", "2h", 0.5, 0.5, 0.2047], ["Ni", "2h", 0.5, 0.5, 0.4019], ["Ni", "4i", 0, 0.5, 0.1051], ["Ni", "4i", 0, 0.5, 0.3033], ["Cu", "2g", 0, 0, 0.2056], ["Cu", "2g", 0, 0, 0.4016]], "relaxed_in": "r²SCAN", "starting_structure": "a calculated one from the Alexandria database"}, "ground_state": {"method": "r²SCAN", "program": "our DFT code", "energy_above_hull_meV_per_atom": 44, "magnetic_order": "ferromagnetic", "kind_of_order_is_decided_in_this_method": false}, "notes_on_the_results": {"notes": ["Within 1.5 eV of the Fermi level the density of states, per eV and atom and averaged over about 0.1 eV, is highest (2.93) at −0.90 eV. Within 1.5 eV of the Fermi level it is lowest (0.32) at +1.30 eV.", "The remaining notes are on the crystal's structure and ground state.", "The magnetic order is undecided, since the lowest states are too close to rank with confidence."]}, "run_times": {"this_property": ["Our DFT code, r²SCAN single point with density of states (20 atoms, 300 k-points, 1,444-point k-mesh for the density of states, spin-polarised): 2.6 min on 16 vCPUs (Intel Xeon)."]}}